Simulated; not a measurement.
{"formula": "Sr2TiO4", "space_group": "I4/mmm", "property": "a calculation that gave no result", "of": {"calculation": "a search for hops in a learned potential", "settings": {"ion": "O", "by": "interstitial"}}, "method": {"name": "a search for hops in a learned potential, for the crystal as relaxed in r²SCAN", "program": "UPET 0.3.1, and the DFT code"}, "notes": ["The remaining notes are on the crystal's structure and ground state.", "The gap in r²SCAN is typically 20 to 30% too narrow, by our tests."], "caution": "The crystal's structure or ground state is in some doubt; see the notes after the results.", "structure": {"cell": {"a": 3.889, "c": 12.584}, "sites": [["Sr", "4e", 0, 0, 0.3547], ["Ti", "2a", 0, 0, 0], ["O", "4c", 0, 0.5, 0], ["O", "4e", 0, 0, 0.1579]], "relaxed_in": "r²SCAN", "starting_structure": "a measured one from the Crystallography Open Database"}, "ground_state": {"method": "r²SCAN", "program": "dft", "energy_above_hull_meV_per_atom": 0, "magnetic_order": "none"}, "notes_on_the_results": {"notes": ["No barrier is given for interstitial O, since the search in the learned potential failed to reach the saddle of a hop that may decide the barrier, and a second search, in PET-OMat, gave no sound path either. So DFT had no sound path to calculate. The search ran in the learned potential PET-MAD, in a supercell of 63 atoms that repeats every 10.4 Å, with the crystal's lattice held. The interstitial and its saddles were then relaxed again in a cell of 252 atoms (16.5 Å), whose energies are given. The potential has no notion of charge. The interstitial is at (0.32, 0.50, 0.33), with 1 Ti at 2.19 Å and 1 O at 1.45 Å. Energies are counted from the interstitial's lowest form. The lowest hops are one of 3.95 Å, with its saddle at 0.17 eV (1.31 in the smaller cell); another of 3.95 Å, at 0.17 eV (1.31 in the smaller cell); one of 4.61 Å along a, at 0.17 eV (1.31 in the smaller cell); one of 3.17 Å along a, at 0.17 eV (1.31 in the smaller cell); one of 0.73 Å in the ac plane, at 0.17 eV. Of 37 candidate hops, 16 were followed to a saddle, and 4 of those proved to be several hops in a row. As the potential relaxes them, without DFT, the hops that it followed to a saddle cross the crystal along a, or along a like direction in a separate row at 0.17 eV, which fails a check and may be far off. That figure doesn't count as a value. Halfway along, and roughly relaxed by the potential in the smaller cell, one hop whose saddle wasn't reached lies at 1.04 eV. The search broke down there, so that is no result. Its band had its highest image at 12.82 eV when given up, which is no result either. The search was then repeated with PET-OMat as the potential. As the potential relaxes them, without DFT, the hops that it followed to a saddle cross the crystal in the ab plane at 0.62 eV, which fails a check and may be far off. That figure doesn't count as a value. Halfway along, and roughly relaxed by the potential in the smaller cell, one hop whose saddle wasn't reached lies at 0.21 eV. The search broke down there, so that is no result. Its band had its highest image at 10.06 eV when given up, which is no result either. Every barrier, place, length and energy here, but the perfect crystal's, comes from structures that the learned potential relaxed and DFT didn't. Fixed settings of the search for hops, unless a run says otherwise: BFGS relaxes the defect's forms to 0.015 eV/Å or for 150 steps, whichever comes first. A band starts with 5 to 9 images between its ends, and has springs of 1 eV/Å² and the improved tangent. FIRE moves it to 0.3 eV/Å or for 25 steps, and then, with its top image climbing and looser limits for the others, to 0.04 eV/Å or for 80 steps. A band that passes a resting place is split there. A top image that hasn't settled is then moved on its own, by BFGS. A hop is given up if its ends relax to other places, if over 0.12 eV/Å is left on its top image, or if an atom jumps over 2.2 Å between images. In a larger cell BFGS relaxes each form and saddle to 0.01 eV/Å or for 110 steps, with a saddle kept from moving along its band. Any band still running 120 minutes into the search is stopped, and so is any relaxation at 180 minutes. Within one search, any second potential only recalculates the energies, with no atom moved, and its figures aren't given here.", "The remaining notes are on the crystal's structure and ground state.", "Learned potentials relaxed some other structures of this formula and put them higher, and DFT didn't calculate them, so one may still be lower."]}, "run_times": {"this_calculation": ["The learned potential PET-MAD, relaxations and nudged elastic bands for an interstitial's hops (64 atoms, at least 16 paths, minima and saddles relaxed again with 253 atoms): 86 min on 16 vCPUs (Intel Xeon).", "The learned potential PET-OMat, relaxations and nudged elastic bands for an interstitial's hops (64 atoms, at least 11 paths, minima and saddles relaxed again with 253 atoms): 90 min on 16 vCPUs (AMD EPYC).", "Together these used 47 vCPU-hours."]}}